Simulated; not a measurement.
{"formula": "CaZn2P2", "space_group": "P-3m1", "property": "an insulator's optical gap, which is its quasiparticle gap less the exciton's binding", "method": {"name": "G₀W₀ with the Wannier–Mott model, starting from the crystal as relaxed in r²SCAN", "program": "dft", "as_run": ["Optical gap by G₀W₀, with the Wannier–Mott model in place of the Bethe–Salpeter equation, in the DFT code, from r²SCAN's states on its structure from r²SCAN. Spin–orbit coupling, phonons and the ions' screening are left out."], "by_quantity": ["optical gap: G₀W₀ and the Wannier–Mott model, for the lowest exciton, which may be dark or indirect; estimated for the indirect exciton, with the direct one at 2.02 eV, and with the binding by the Wannier–Mott model"], "in_general": "The lowest singlet exciton's binding energy is taken off G₀W₀'s gap from r²SCAN, which copper can make 1 eV too low. Spin–orbit coupling, phonons and the ions' screening are left out. The result missed 45 measured optical gaps above 3 eV by 0.4 eV on average, against HSE06's 0.8. It was 0.3 eV too high in d⁰ and f⁰ oxides under 5 eV, probably partly because our basis is incomplete, and averaged 0.3 too low above 5 eV. The DFT code calculates the quasiparticle levels and solves the equation. Our own scripts extrapolate both in k-points and basis, subtract the binding from the gap, and use the Wannier–Mott formula for an exciton that is too wide.", "caveats": ["No parameter was fitted to measurement, but r²SCAN is G₀W₀'s usual start here because it came nearest to measured gaps in tests, which may have included this crystal."]}, "notes": ["Optical gap by G₀W₀, with the Wannier–Mott model in place of the Bethe–Salpeter equation, in the DFT code, from r²SCAN's states on its structure from r²SCAN. Spin–orbit coupling, phonons and the ions' screening are left out."], "structure": {"cell": {"a": 4.013, "c": 6.812}, "sites": [["Ca", "1a", 0, 0, 0], ["Zn", "2d", "1/3", "2/3", 0.3668], ["P", "2d", "1/3", "2/3", 0.7367]], "relaxed_in": "r²SCAN", "starting_structure": "a measured one from the Crystallography Open Database"}, "values": {"optical_gap_by_G₀W₀_and_the_Wannier–Mott_model_in_eV": "1.75 (estimated for the indirect exciton, with the direct one at 2.02 eV, and with the binding by the Wannier–Mott model)", "energy_of_the_lowest_direct_exciton_by_G₀W₀_and_the_Wannier–Mott_model_in_eV": 2.02, "excess_of_the_least_direct_gap_over_the_band_gap_by_G₀W₀_before_the_exciton_in_eV": 0.27, "binding_energy_of_the_exciton_that_the_optical_gap_counts_in_eV": "0.02 (by the Wannier–Mott model)", "band_gap_by_G₀W₀_before_the_exciton_in_eV": 1.77, "is_found_to_have_a_dark_or_weak_lowest_exciton_with_no_bright_line_within_0.4_eV_(counted_as_no_if_its_brightness_isn't_calculated)": false}, "notes_on_the_results": {"notes": ["Band gap by G₀W₀: 1.77 eV, indirect, from Γ to M. The least direct gap is 2.04 eV, at Γ.", "The bands' curvature at r²SCAN's least direct gap suggests an exciton with a radius of 41 Å, too wide for the equation's k-meshes, so the equation wasn't tried. The Wannier–Mott model stands in, with r²SCAN's masses and an electronic permittivity of 9.64 by perturbation theory. It gives a binding energy of 0.02 eV. The exciton's brightness isn't calculated.", "Optical gap: 1.75 eV, with a numerical error of about 0.06 eV. That is an estimate of the indirect exciton's energy. Only the direct exciton is calculated, which lies at 2.02 eV, and the indirect one is taken to be bound as strongly. Light makes an indirect exciton only with a phonon, so absorption begins weakly."], "on_the_method": {"caveats": ["The bands' curvature at r²SCAN's least direct gap suggests an exciton with a radius of 41 Å, too wide for the equation's k-meshes, so the equation wasn't tried. The Wannier–Mott model stands in, with r²SCAN's masses and an electronic permittivity of 9.64 by perturbation theory. It gives a binding energy of 0.02 eV.", "Optical gap: 1.75 eV, with a numerical error of about 0.06 eV. That is an estimate of the indirect exciton's energy."], "uncertainty_of_the_calculation": {"optical gap": "0.06 eV"}}}, "run_times": {"this_calculation": ["G₀W₀@r²SCAN quasiparticle energies with their ground state, 5 runs (5 atoms): from 7 s (2×2×2 k-mesh, 238 bands, 100 eV screening cutoff) to 33 s (144 k-points, 238 bands, 100 eV screening cutoff) on 4 vCPUs (AMD EPYC), summing to 88 s.", "G₀W₀@r²SCAN quasiparticle energies with their ground state (5 atoms, 2×2×2 k-mesh, 1,756 bands, 400 eV screening cutoff): 14 s on 16 vCPUs (AMD EPYC).", "r²SCAN single point with band energies, 2 runs (5 atoms): 2 s (144 k-points, bands at 26 k-points) and 5 s (450 k-points, bands at 53 k-points) on 4 vCPUs (AMD EPYC).", "r²SCAN DFPT permittivity and Born charges with their ground state (5 atoms, 576 k-points, 576-point k-mesh for the field's response in a reduced basis, 2,048-point k-mesh for the sum of the electric susceptibility): 86 s on 16 vCPUs (AMD EPYC).", "Together these used 33 vCPU-minutes."]}}